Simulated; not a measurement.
{"material": "amorphous Sb₃₃S₃₆Te₃₁", "nominal_atomic_percent": {"S": 36.0, "Sb": 33.0, "Te": 31.0}, "how_its_cells_were_made": "A learned potential (a NEP) cooled 6 melts of about 100 atoms (starting temperature 1200 K) at 0.7 K/ps, under 0.3 GPa, and another, PET-MAD, annealed them. VASP, in r²SCAN+rVV10 without spin, then relaxed each glass's atoms and volume at 0 K. The melts were cooled under a load, which was chosen to bring six trial glasses near their measured densities. So fast a quench leaves more disorder than a real glass has, and the composition may really crystallise or unmix.", "cell": "Number 6 of 6. One cell's values scatter about the glass's.", "atoms_in_the_cell": {"S": 37, "Sb": 34, "Te": 32}, "structure": {"method": "A learned potential's quench, last relaxed in r²SCAN+rVV10 by our DFT code.", "cubic_cell_side_angstrom": 14.802, "positions_angstrom": {"S": [[8.28, 9.68, 14.29], [6.97, 6.87, 6.14], [2.61, 7.86, 0.14], [11.71, 6.8, 0.49], [8.36, 12.95, 1.41], [9.61, 12.52, 12.8], [13.48, 11.18, 12.24], [14.73, 5.14, 2.05], [2.82, 6.28, 3.46], [5.73, 0.35, 1.06], [9.06, 5.18, 1.82], [1.35, 14.67, 5.01], [10.17, 8.68, 6.57], [0.26, 2.99, 7.35], [3.6, 9.63, 5.54], [11.87, 6.29, 4.08], [8.82, 4.21, 8.41], [13.33, 3.88, 13.89], [2.38, 11.02, 13.29], [5.91, 13.35, 9.47], [1.29, 11.89, 7.11], [1.07, 2.86, 11.75], [11.73, 3.05, 7.55], [2.83, 2.99, 4.73], [6.43, 2.75, 6.07], [0.55, 7.97, 12.19], [0.5, 12.57, 1.78], [5.86, 6.96, 9.75], [5.4, 12.45, 13.4], [6.1, 2.59, 9.77], [13.58, 2.73, 4.26], [5.63, 8.89, 12.55], [3.49, 3.29, 1.09], [0.69, 14.18, 12.02], [10.05, 11.29, 3.99], [13.33, 12.79, 4.69], [10.77, 12.3, 7.14]], "Sb": [[10.29, 7.25, 2.44], [3.93, 14.06, 14.59], [9.46, 2.56, 6.66], [1.11, 12.26, 4.3], [8.21, 1.49, 3.07], [5.18, 8.03, 7.6], [2.84, 0.91, 3.41], [3.37, 3.14, 10.75], [10.79, 6.28, 6.33], [9.88, 11.45, 0.17], [1.56, 9.46, 7.14], [6.4, 4.31, 7.96], [4.53, 11.68, 6.59], [0.57, 11.97, 10.89], [12.45, 4.52, 1.29], [0.77, 9.38, 14.2], [7.6, 14.42, 14.39], [12.95, 12.34, 2.29], [0.62, 4.12, 5.16], [13.28, 1.54, 6.4], [8.05, 8.88, 5.26], [6.0, 0.7, 8.05], [4.53, 10.2, 14.3], [3.9, 7.57, 11.09], [11.87, 10.71, 5.52], [0.95, 4.06, 0.06], [3.02, 8.55, 2.56], [4.57, 4.67, 2.73], [0.29, 1.08, 10.25], [10.35, 4.47, 13.11], [13.04, 8.78, 11.62], [9.09, 13.12, 5.59], [7.87, 10.74, 12.12], [3.78, 13.69, 10.59]], "Te": [[11.59, 13.76, 10.06], [6.41, 3.61, 13.93], [3.39, 9.98, 9.32], [7.1, 10.65, 7.35], [3.53, 12.15, 2.32], [5.76, 12.28, 3.94], [9.83, 2.13, 11.56], [9.09, 1.99, 0.43], [13.9, 12.98, 8.65], [3.02, 6.09, 6.91], [2.71, 0.77, 8.7], [2.06, 5.58, 9.42], [8.78, 0.19, 8.17], [5.63, 0.11, 4.9], [10.61, 0.44, 4.26], [8.1, 4.24, 3.85], [9.58, 7.02, 9.85], [4.15, 5.06, 12.91], [12.24, 0.85, 12.0], [7.83, 5.28, 12.13], [9.96, 9.7, 10.42], [5.82, 6.38, 0.69], [13.02, 0.99, 1.64], [12.94, 9.47, 2.54], [4.81, 0.89, 12.32], [13.37, 9.11, 8.73], [12.15, 14.1, 14.44], [5.98, 8.55, 2.37], [0.27, 8.83, 4.09], [13.32, 6.53, 7.75], [11.73, 5.67, 10.94], [0.88, 1.32, 0.99]]}}, "density": {"method": "The volume that VASP's r²SCAN+rVV10 gave after the learned potential's quench.", "known_error": "It was about 4% under the measured density in 32 chalcogenide glasses and films.", "g_per_cm3": 4.82}, "thermal_conductivity": {"method": "Calculated by the harmonic theory of Allen and Feldman, in r²SCAN+rVV10 without spin, by our plane-wave PAW DFT code. That relaxed the cell's atoms again at its volume, to 0.003 eV/Å, and found its force constants by perturbation theory, at 300 eV and Γ. They were interpolated to 4×4×4 wavevectors. The long-ranged forces of the Born charges are left out in this cell, where the filled and empty levels at that k-point, which may be a defect's, lie within 0.5 eV, and the levels there are smeared by 0.05 eV. A mode's diffusivity sums its couplings to the others by the heat flux, and we gave that sum's delta function a Gaussian's standard deviation of 0.35 meV, which is four spacings of the lower half of the modes. The modes have Bose–Einstein statistics, and the structure is frozen at every temperature. Anharmonicity, the long free paths of sound waves, any electrons' heat and a film's interfaces are left out.", "known_error": "It usually reads low, and it failed its check on changes. For about 35 chalcogenide glasses and films at room temperature, it gave a median of about 0.75 of the measured value, and 0.6 to 1.15 for eight in ten. Most bulk selenides read about 0.7, as did Ge₂Sb₂Te₅, the best-measured film, while one laboratory's films and two Te-rich glasses mostly read high. It followed the changes among bulk Ge–Ga–Se glasses, but among like tellurides it did worse than assuming none. Other temperatures are unchecked, and many such glasses soften or crystallise below 600 K.", "at_300_k_w_per_m_k": 0.156, "along_x_y_and_z_at_300_k_w_per_m_k": [0.168, 0.158, 0.141], "by_temperature_w_per_m_k": {"100 K": 0.141, "150 K": 0.149, "200 K": 0.153, "250 K": 0.155, "300 K": 0.156, "400 K": 0.157, "500 K": 0.157, "600 K": 0.158}}, "run_times": ["r²SCAN+rVV10 relaxation, perturbation theory and Allen–Feldman sums in our DFT code (103 atoms): 926 s on 16 vCPUs (AMD EPYC)."]}